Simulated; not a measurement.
{"formula": "Mg2Al2Se5", "space_group": "P-3m1", "property": "point defect", "of": {"defect": "interstitial Se"}, "method": {"name": "HSE06 supercell at one k-point, with the atoms held where r²SCAN+rVV10 left them after a search in PBEsol, and corrected for its size", "program": "VASP 6.6.1, with our DFT code for the band gap and the permittivities, and pydefect 0.10.1 for the correction", "known_error": "This sort of defect wasn't checked systematically, but donors' levels deeper than 0.1 eV were 0.3 eV from measured ones on average, and anion vacancies' 0.5 eV; it binds localised holes less deeply than our study in r²SCAN, by up to 2 eV in the widest gaps."}, "notes": ["Charges from +2 to −2 were calculated, in a supercell of 63 atoms whose images lie 10.2 Å apart. There, at one mean-value k-point, away from Γ, VASP relaxed 17 defect structures with PBEsol, and then, with r²SCAN+rVV10, the best at each charge that the defect held. A relaxation stops, often at its first step in the second functional, once it is predicted to gain under 4 meV more in the first or 8 meV in the second, and that gain is counted. One that runs out of steps may have up to 50 meV left. The size correction (after Kumagai and Oba) uses a static permittivity of 7.3 to 10.5 by axis.", "Each charge's spin was chosen at a k-point that splits degenerate levels, and in PBEsol unless another came close there, so a higher one may be the true one. Only its likeliest places were calculated, so a lower one may have been missed. Only the nearest neighbours are listed, so longer bonds may be left out.", "The remaining notes are on the crystal's structure and ground state.", "The gap in r²SCAN+rVV10 is typically 20 to 30% too narrow, by our tests."], "values": {"host_band_gap_eV": 2.13, "stable_charges": [2, 1, 0, -2], "further_charges_may_be_stable": true, "transition_levels": [{"charges": "+2/+1", "above_valence_band_eV": 0.31, "below_conduction_band_eV": 1.83}, {"charges": "+1/0", "above_valence_band_eV": 0.72, "below_conduction_band_eV": 1.42}, {"charges": "0/-2", "above_valence_band_eV": 1.18, "below_conduction_band_eV": 0.95}]}, "structure": {"cell": {"a": 3.873, "c": 16.034}, "sites": [["Mg", "2d", "1/3", "2/3", 0.099], ["Al", "2d", "1/3", "2/3", 0.67], ["Se", "1a", 0, 0, 0], ["Se", "2d", "1/3", "2/3", 0.3956], ["Se", "2d", "1/3", "2/3", 0.8126]], "relaxed_in": "r²SCAN+rVV10", "starting_structure": "a calculated one from the Materials Project"}, "ground_state": {"method": "r²SCAN+rVV10", "program": "our DFT code", "energy_above_hull_meV_per_atom": 17, "magnetic_order": "none"}, "notes_on_the_results": {"notes": ["VASP then ran HSE06 on five of the defect's structures and on the perfect cell, with the atoms held. Those are the states that were stable in r²SCAN or might become so, and the hybrid hasn't tested any other charge. The valence-band top is the perfect cell's highest level, moved by r²SCAN's step from its k-point to the true top, and the gap of 2.1 eV is HSE06's by our DFT code.", "As the Fermi level rises through the gap, the defect's charge goes from +2 to +1, then 0, then −2. (+2/+1) lies 0.31 eV above the valence-band top and 1.83 eV below the conduction-band bottom. (+1/0) lies 0.72 eV above the valence-band top and 1.42 eV below the conduction-band bottom. (0/−2) lies 1.18 eV above the valence-band top and 0.95 eV below the conduction-band bottom. It takes more than one electron at once, but there the charge −1 lies 0.05 eV higher, so near that a negative U isn't shown.", "Counting from the valence-band top, the study from r²SCAN+rVV10's energies, in the same gap, has (+2/+1) at 0.27 eV; (+1/0) at 0.82 eV; (0/−1) unsettled at 0.93 eV; (−1/−2) at 1.40 eV. That study's energy at a charge of −1 isn't plain r²SCAN's, whose self-interaction tends to spread a carrier. The trapped hole's energy is taken from its orbital, as calculated in the same structure without that carrier.", "At a charge of −2, it has 3 Al at 2.45 to 2.48 Å and 3 Se at 2.92 to 2.94 Å. At a charge of 0, it has 2 Se at 2.48 to 3.01 Å, 2 Al at 2.49 to 2.85 Å and 2 Mg at 2.70 to 2.94 Å, and one Se atom has moved 1.4 Å away from it. At a charge of +1, with one unpaired electron and 78% of the atoms' spin on three Se, it has 2 Se at 2.40 to 2.91 Å, 1 Al at 2.52 Å and 1 Mg at 2.67 Å, and one Se atom has moved 1.3 Å away from it. At a charge of +2, it has 3 Se at 2.43 to 2.72 Å, 1 Mg at 2.85 Å and 1 Al at 2.96 Å, and one Se atom has moved 0.8 Å away from it.", "With self-interaction taken out, the study in r²SCAN traps a hole 1.40 eV from the valence-band top, at a charge of −1. Methods can differ by half an eV or more on such a carrier, even on one structure."]}, "run_times": {"this_property": ["Our DFT code, r²SCAN single point, 2 runs (9 atoms): 9 s (72 k-points) and 9 s (225 k-points) on 4 vCPUs (AMD EPYC).", "Our DFT code, r²SCAN single point with band energies, 2 runs (9 atoms, 72 k-points): 9 s (bands at 3 k-points) and 12 s (bands at 55 k-points) on 4 vCPUs (AMD EPYC).", "Our DFT code, HSE06 single point with band energies (9 atoms, 72 k-points, bands at 1 k-point): 37 s on 16 vCPUs (AMD EPYC).", "Our DFT code, r²SCAN single point with band energies (9 atoms, 144 k-points, bands at 4 k-points): 7 s on 4 vCPUs (AMD EPYC).", "Our DFT code, r²SCAN DFPT Γ-point phonons, permittivity and Born charges with their ground state (9 atoms, 98 k-points, 300-point k-mesh for the density and further k-points of its own for the field's response): 44 s on 16 vCPUs (AMD EPYC).", "pydefect, finite-size charge corrections, 30 runs: 2 to 10 s each on 4 vCPUs (AMD EPYC), summing to 2.2 min.", "Its runs, timed or not, include those on the perfect crystal, and the semilocal search for the defect's structures."]}}